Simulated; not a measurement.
{"formula": "Ti5NbAl6", "space_group": "Immm", "property": "magnetic moments under pressure", "method": {"name": "r²SCAN, from cells of slightly less and more volume with the shape and atoms relaxed, at 0 K", "program": "dft", "known_error": "In our tests of r²SCAN on three strongly magnetic metals, the net moment's fall with pressure was within 12% of the measured one in two of them, but three times too small in YFe₂, and in 29 crystals whose d ln m/d ln V was 1 or more, another meta-GGA found no magnetic order in half, and typically differed by a factor of two in the rest."}, "caution": "The crystal's structure or ground state is in some doubt; see the notes after the results.", "structure": {"cell": {"a": 3.974, "b": 8.185, "c": 11.936}, "sites": [["Ti", "2a", 0, 0, 0], ["Ti", "4i", 0, 0, 0.3334], ["Ti", "4j", 0.5, 0, 0.1669], ["Nb", "2d", 0.5, 0, 0.5], ["Al", "4h", 0, 0.2514, 0.5], ["Al", "8l", 0, 0.2493, 0.1675]], "relaxed_in": "r²SCAN", "starting_structure": "a guess, made by putting other elements into another crystal's structure, and relaxing or resizing it with learned potentials"}, "values": {"log_moment_slope_with_log_volume": 8.78, "hydrostatic_bulk_modulus_GPa": 120}, "ground_state": {"method": "r²SCAN", "program": "dft", "energy_above_hull_meV_per_atom": 0, "magnetic_order": "ferrimagnetic", "kind_of_order_is_decided_in_this_method": false}, "notes_on_the_results": {"notes": ["With 2% less and more volume (steps of 0.02 in ln V), and the shape and atoms relaxed, in the same magnetic order, the pressure changes by +2.50 and −2.30 GPa, which is a bulk modulus of 120 GPa. Each 1% of volume changes a by 0.33%, b by 0.35% and c by 0.32%.", "The integral of the spin density's size, which is 0.28 μB per atom, changes by −18.95% when squeezed and by +16.16% when stretched, so d ln m/d ln V is 8.78. The net moment changes by −0.019 and +0.001 μB per formula unit.", "The remaining notes are on the crystal's structure and ground state.", "The magnetic order is undecided, since the lowest states are too close to rank with confidence. Only some starts reach its moments, and DFT often gives such a metal moments that the real one lacks, so this one's may not be real."]}, "run_times": {"this_property": ["r²SCAN relaxation in a fixed cell, 6 runs (12 atoms, 432 k-points, spin-polarised): from 19 s to 34 s (both of those: 3 steps) on 16 vCPUs (AMD EPYC), summing to 2.6 min."]}}